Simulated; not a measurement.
{"formula": "Pd7AgAs2", "space_group": "I4/mmm", "property": "electric field gradients and quadrupole couplings", "method": {"name": "r²SCAN", "program": "dft", "known_error": "In our tests on 74 crystals, 83 quadrupole couplings of various elements lay typically 10% from the measured ones, and within 25% four times in five, though small ones can be far off."}, "notes": ["The gradients are for atoms at rest. Vzz is the tensor's principal value of largest size. A coupling is the size of eQVzz/h, for the isotope's tabulated quadrupole moment Q (Stone, IAEA, INDC(NDS)-0833, 2021). A site's number counts its element's sites in the structure's order."], "caution": "Some of these results are doubtful; see the notes after them.", "structure": {"cell": {"a": 4.029, "c": 19.966}, "sites": [["Pd", "2a", 0, 0, 0], ["Pd", "4d", 0, 0.5, 0.25], ["Pd", "8g", 0, 0.5, 0.1003], ["Ag", "2b", 0, 0, 0.5], ["As", "4e", 0, 0, 0.1706]], "relaxed_in": "r²SCAN", "starting_structure": "a calculated one from the Alexandria database"}, "values": {"sites": {"Pd1": {"Vzz_1e21_V_per_m2": null}, "Pd2": {"Vzz_1e21_V_per_m2": null}, "Pd3": {"Vzz_1e21_V_per_m2": null}, "Ag": {"Vzz_1e21_V_per_m2": 0.38, "asymmetry": 0.0}, "As": {"Vzz_1e21_V_per_m2": -0.61, "asymmetry": 0.0, "Vzz_axis": "along c", "isotope": "75As", "quadrupole_coupling_size_MHz": 4.59, "highest_NQR_line_MHz": 2.29}}}, "ground_state": {"method": "r²SCAN", "program": "dft", "energy_above_hull_meV_per_atom": 30, "magnetic_order": "none"}, "notes_on_the_results": {"notes": ["In 10²¹ V/m², Vzz comes out as +0.02 (asymmetry 0.00) at Pd1, −0.45 (asymmetry 0.00) at Pd2 and −2.75 (asymmetry 0.17) at Pd3. That isn't given as a value, since it's what is left of large parts that cancel, on which our codes have disagreed.", "At As, a coarser mesh of k-points changes the gradient by 7%.", "By Löwdin's projections, As's p orbital along the axis of Vzz holds 1.18 electrons, and the two across it 1.16 each on average. These counts move charge from anions to cations, so they compare only between sites with like neighbours, and to about 0.03 electron. In our tests an imbalance of under 0.2 electron followed the gradient poorly.", "At Ag, a coarser mesh of k-points may change the gradient by up to a quarter, or by 0.04 × 10²¹ V/m² where it is small."]}, "run_times": {"this_property": ["r²SCAN single point with electric field gradients (10 atoms, 2,700 k-points): 16 s on 16 vCPUs (AMD EPYC).", "r²SCAN single point with electric field gradients (10 atoms, 1,152 k-points): 23 s on 4 vCPUs (AMD EPYC).", "r²SCAN single point (10 atoms, 576 k-points): 30 s on 4 vCPUs (AMD EPYC).", "Together these used 7.8 vCPU-minutes."]}}